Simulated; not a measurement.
{"formula": "Rh2HfAl", "space_group": "I4/mmm", "property": "relaxed structure and formation energy", "method": {"name": "r²SCAN", "program": "dft", "known_error": "On alloys and other crystals with few anions or none in our tests, it missed measured formation enthalpies by 0.05 eV per atom and volumes by 1.5% on average. Its competing phases and elements may have used one too. Put on one zero, their energies agreed within 0.13 meV per atom in nine of ten, but about one magnetic run in fifty ended in another state."}, "notes": ["A learned potential took the relaxation's first steps, and DFT finished it. No distortion of lower symmetry was looked for, except any that an order of spins or orbitals brings, so the crystal may be unstable against one.", "The values with spin–orbit coupling rest on a further run, with no atom moved. All the others leave it out.", "The hull is built from a list of measured and predicted phases of these elements, in the same method. Most of those were relaxed by a learned potential and then loosely by DFT, which in a few left the potential's cell as it was.", "In our tests the cohesive energies of 22 transition metals missed by 0.4 eV per atom on average, and a compound carries its elements' errors in proportion.", "The states at the Fermi level are averaged over about 0.1 eV.", "The formation energy is relative to fcc Rh, hcp Hf and fcc Al."], "structure": {"cell": {"a": 4.259, "c": 6.759}, "sites": [["Rh", "4d", 0, 0.5, 0.25], ["Hf", "2a", 0, 0, 0], ["Al", "2b", 0, 0, 0.5]], "relaxed_in": "r²SCAN", "before_relaxation": {"source": "a calculated one from the Open Quantum Materials Database", "space_group": "I4/mmm", "cell": {"a": 4.286, "c": 6.8}, "sites": [["Rh", "4d", 0, 0.5, 0.25], ["Hf", "2a", 0, 0, 0], ["Al", "2b", 0, 0, 0.5]]}}, "values": {"formation_energy_eV_per_atom": -1.094, "energy_above_hull_meV_per_atom": 0, "cohesive_energy_eV_per_atom": 6.3, "band_gap_eV": 0.0, "states_at_fermi_level_per_eV_per_atom": 0.27, "unenhanced_sommerfeld_coefficient_mJ_per_K2_per_mol_of_atoms": 0.64, "density_g_per_cm3": 11.14, "volume_Å3_per_atom": 15.32, "magnetic_order": "none", "formation_energy_with_spin_orbit_eV_per_atom": -1.097, "band_gap_with_spin_orbit_eV": 0.0, "states_at_fermi_level_with_spin_orbit_per_eV_per_atom": 0.28, "dimensions_of_bonding": 3, "is_polar": false, "nearest_neighbours_Å": {"Rh–Al": 2.72, "Rh–Hf": 2.72}, "neighbours": {"Rh": "4 Hf at 2.72 Å, 4 Al at 2.72 Å and 4 Rh at 3.01 Å", "Hf": "8 Rh at 2.72 Å and 4 Al at 3.01 Å", "Al": "8 Rh at 2.72 Å and 4 Hf at 3.01 Å"}, "lowest_mixture_of_other_formulas": [{"formula": "RhAl", "space_group": "Pm-3m", "share_of_atoms": 0.5, "formation_energy_eV_per_atom": -1.167, "structure_is_from": "the Materials Project"}, {"formula": "HfRh", "space_group": "Cmcm", "share_of_atoms": 0.5, "formation_energy_eV_per_atom": -0.946, "structure_is_by_analogy": true}], "energy_above_that_mixture_meV_per_atom": -38}, "notes_on_the_results": {"notes": ["Another structure of this formula, one from the Materials Project in space group Fm-3m, lies 20 meV per atom above the crystal.", "No lower state came from starting with parallel spins. The first, coarse run had moments, which died in the relaxation."]}, "run_times": {"relaxation_and_ground_state": ["The learned potential PET-MAD, first guess at the structure, which DFT may not use (4 atoms): 12 s on 4 vCPUs (AMD EPYC).", "r²SCAN single point, 4 runs (4 atoms): from 7 s (8×8×8 k-mesh, light settings) to 9 s (8×8×8 k-mesh, spin-polarised, light settings) on 4 vCPUs (AMD EPYC), summing to 32 s.", "r²SCAN relaxation, 2 runs (4 atoms, 600 k-points, spin-polarised, 6 steps): 17 to 23 s each on 4 vCPUs (AMD EPYC).", "r²SCAN relaxation (4 atoms, 3,456 k-points, 5 steps): 11 s on 16 vCPUs (AMD EPYC).", "r²SCAN single point with band energies (4 atoms, 9×9×9 k-mesh, bands at 301 k-points): 11 s on 4 vCPUs (AMD EPYC).", "r²SCAN single point with density of states (4 atoms, 14×14×14 k-mesh): 18 s on 4 vCPUs (AMD EPYC).", "r²SCAN+SOC single point with density of states (4 atoms, 14×14×14 k-mesh): 21 s on 16 vCPUs (AMD EPYC).", "Together these used 16 vCPU-minutes."]}}